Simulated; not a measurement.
{"formula": "Pt4GaSi", "space_group": "P4/mmm", "property": "optical response and colour of a metal", "method": {"name": "r²SCAN", "program": "dft", "known_error": "In our tests on 21 metals, its reflectance near 633 nm missed the measured one by 4 percentage points in the median, but by 19 to 28 in copper, TiN and AuAl₂, and in an earlier test by 38 in VN."}, "notes": ["The spectrum is that of independent particles, without local fields or spin–orbit coupling. The free electrons' damping isn't calculated, but taken as 0.1 eV. The transitions between bands are smeared by 0.1 eV, and their lifetimes, which would smooth peaks and dips, are left out.", "A reflectance is a flat surface's at normal incidence, and the colour is that of its mirror reflection in daylight. They and ε are means over polarisations. The film is free-standing and has that mean ε, and the sunlight is AM1.5G. The sphere is far smaller than the wavelength, and a value for a range is a mean over photon energy.", "The lowest plasmon is taken as the first energy at which ε₁ rises through zero with an ε₂ under 2, or under 5 if that zero is sharp. The strongest peak of energy loss can lie far higher. Over 8 eV ε₁ often grazes zero, so the plasmon can be many eV wide, and another zero could have counted. Its energy hasn't been tested against measurement."], "structure": {"cell": {"a": 4.055, "c": 5.778}, "sites": [["Pt", "4i", 0, 0.5, 0.258], ["Ga", "1a", 0, 0, 0], ["Si", "1d", 0.5, 0.5, 0.5]], "relaxed_in": "r²SCAN", "starting_structure": "a guess, made by putting other elements into another crystal's structure, and relaxing or resizing it with learned potentials"}, "values": {"unscreened_plasma_energy_of_free_electrons_eV": 6.16, "polarisation_of_plasmon_and_onset": "none, as they are those of the mean ε", "lowest_plasmon_eV": 20.62, "interband_onset_eV": null, "reflectance_percent": {"450 nm": 54, "550 nm": 63, "633 nm": 63, "650 nm": 63}, "permittivity_at_633_nm": {"ε1": -7.3, "ε2": 24}, "interband_ε2": {"0.5 eV": 18, "0.75 eV": 25, "1 eV": 34, "1.25 eV": 32, "1.5 eV": 29, "2 eV": 23, "3 eV": 11, "5 eV": 7.1}, "plasmonic_quality_−ε1/ε2_at_633_nm": 0.3, "colour_CIELAB": {"L*": 83, "a*": -4, "b*": 8, "C*": 9}, "sunlight_absorbed_by_an_opaque_piece_percent": 36, "daylight_through_a_10_nm_film_percent": 21, "width_of_hyperbolic_range_eV": 0.0, "absorption_of_a_small_sphere_in_water_um2_per_um3": {"400 to 700 nm": 18, "700 to 1350 nm": 4.5}, "mean_interband_ε2_from_800_to_2500_nm": 29}, "ground_state": {"method": "r²SCAN", "program": "dft", "energy_above_hull_meV_per_atom": 0, "magnetic_order": "none"}, "notes_on_the_results": {"notes": ["The free electrons' plasma energy is 6.16 eV (6.1 across c and 6.2 along c). The mean ε₁ first rises through zero at 7.15 eV, but with an ε₂ of 4.0 that is too damped to count as a plasmon. With such a loss a zero counts only if its width is under a fifth of its energy, and this one's width is more than that energy. The lowest zero that is sharp, or has little loss, is the plasmon at 20.62 eV.", "Up to 8 eV, the mean ε₂ of the transitions between bands has a local peak of 34 at 1.1 eV. It is already over 1 at 0.3 eV, the lowest energy that is looked at, so no onset is given. A clear window, in which it stays under 1 just above the plasmon, is looked for only where the plasmon lies under 5 eV.", "The absorption of a small sphere of it in water has no strong, clear peak between 0.5 and 5 eV, but rises to 65 μm² per μm³ by 5 eV. The sphere's plasmon needs ε₁ near −3.5 and a small ε₂.", "From 2.89 eV to 2.99 eV, ε₁ is negative for one polarisation and positive for another, and that is the widest of several such stretches. But to count as hyperbolic it has to be larger in size than ε₂ in both, and no such range is 0.05 eV wide. Within that stretch it comes nearest at 2.92 eV, where ε is −2.8 + 9.7i across c and 0.55 + 10i along c."]}, "run_times": {"this_property": ["r²SCAN single point with independent-particle optics (6 atoms, 640 k-points, 320-point k-mesh for the optics, 97 bands, k·p interpolation between the k-points): 49 s on 4 vCPUs (AMD EPYC)."]}}